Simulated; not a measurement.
{"formula": "C4H14Cl2N2OV", "space_group": "C2/c", "property": "band gap", "method": {"name": "HSE06, without phonons or spin–orbit coupling", "program": "dft", "known_error": "In our tests on seven magnetic oxides of Ti or V, HSE06's gap was 0.9 to 2.2 eV wider than the measured one."}, "notes": ["The least direct gap is taken within one spin.", "HSE06's band edges were sought on its k-mesh, at points where the ground state's bands lie at or near their edges, and where its own levels pointed to a narrower gap. So a place that symmetry doesn't fix is usually taken from those bands, and is only rough.", "Excitations within a partly filled d shell can absorb light far below this gap.", "Coordinates of k are in the reciprocal axes of the conventional cell.", "The remaining notes are on the crystal's structure and ground state.", "r²SCAN+rVV10 can choose the wrong magnetic order, or give one to a crystal that really has none."], "caution": "The crystal's structure or ground state is in some doubt; see the notes after the results.", "structure": {"cell": {"a": 16.529, "b": 9.438, "c": 6.486, "beta": 113}, "sites": [["N", "8f", 0.097, 0.2094, 0.1127], ["H", "8f", 0.0648, 0.4226, 0.0218], ["H", "8f", 0.0649, 0.1786, 0.9498], ["H", "8f", 0.1541, 0.0072, 0.1941], ["H", "8f", 0.1527, 0.3965, 0.2853], ["H", "8f", 0.1695, 0.3702, 0.0328], ["H", "8f", 0.2196, 0.1345, 0.1254], ["H", "8f", 0.2093, 0.144, 0.3871], ["V", "4e", 0, 0.172, 0.25], ["C", "8f", 0.1227, 0.359, 0.1131], ["C", "8f", 0.1749, 0.1175, 0.2107], ["O", "4e", 0, 0.0041, 0.25], ["Cl", "8f", 0.0973, 0.2656, 0.5818]], "relaxed_in": "r²SCAN+rVV10", "starting_structure": "a measured one from the Crystallography Open Database"}, "values": {"band_gap_eV": 4.28, "gap_type": "indirect", "valence_top_at": "zone-boundary point k = (0.5, 0.5, −0.5)", "conduction_bottom_at": "Γ", "least_direct_gap_eV": 4.36, "least_direct_gap_at": "near k = (0.43, 0, 0.4)", "sizes_of_the_largest_moments_within_atomic_spheres_μB": {"V": 0.69, "O": 0.1}}, "ground_state": {"method": "r²SCAN+rVV10", "program": "dft", "energy_above_hull_meV_per_atom": 117, "band_gap_eV": 2.21, "magnetic_order": "ferromagnetic", "kind_of_order_is_decided_in_this_method": false}, "notes_on_the_results": {"notes": ["Both edges belong to the majority spin.", "The remaining notes are on the crystal's structure and ground state.", "Its volume ends 5% smaller than in the measured structure from which it began. The calculation leaves out thermal and zero-point expansion.", "The magnetic order is undecided, since the lowest states are too close to rank with confidence.", "The gap depends on the order: in r²SCAN+rVV10 and on the same k-points, another state, with opposed spins and no net moment, has a gap that is 0.12 eV wider."]}, "run_times": {"this_property": ["HSE06 single point with band energies (48 atoms, 30 k-points, bands at 6 k-points, spin-polarised): 41 s on 32 vCPUs (AMD EPYC)."]}}